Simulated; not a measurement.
{"formula": "CoP3", "space_group": "Im-3", "property": "point defect", "of": {"defect": "S on P's site"}, "method": {"name": "HSE06 supercell at one k-point, with the atoms held where r²SCAN left them after a search in PBEsol, and corrected for its size", "program": "VASP 6.6.1, with our DFT code for the band gap and the permittivities, our DFT code for the step to the valence-band top, and pydefect 0.10.1 for the correction", "known_error": "Twenty donors' levels were 0.13 eV from measured ones on average, but the eight deeper than 0.1 eV were 0.3 off and the worst 1.2; those tests had no host whose gap r²SCAN closes. Any check of this hybrid's levels against measurement, here or in the notes, used r²SCAN's step from the supercell's highest filled level to the valence-band top. None was repeated with the hybrid's own step, which is used here. That step is calculated in our DFT code, and is taken to be the same in VASP."}, "notes": ["A shallow level's depth isn't the hybrid's own, since the model takes its mass and permittivity from the study in r²SCAN. HSE06 may make the gap of a non-magnetic compound of Co far too wide, as it does pyrite's by over 1 eV, so levels may lie nearer one edge or both than is given."], "caution": "Some of these results are doubtful; see the notes after them.", "values": {"host_band_gap_eV": 0.19, "stable_charges": [0, -1], "transition_levels": [{"charges": "0/-1", "above_valence_band_eV": 0.0, "below_conduction_band_eV": 0.19, "kind": "shallow acceptor"}]}, "structure": {"cell": {"a": 7.69}, "sites": [["Co", "8c", 0.25, 0.25, 0.25], ["P", "24g", 0, 0.1455, 0.3478]], "relaxed_in": "r²SCAN", "starting_structure": "a measured one from the Crystallography Open Database"}, "ground_state": {"method": "r²SCAN", "program": "our DFT code", "energy_above_hull_meV_per_atom": 0, "magnetic_order": "none"}, "notes_on_the_results": {"notes": ["Charges from +1 to −1 were calculated, in a supercell of 64 atoms whose images lie 10.9 Å apart. There, at one mean-value k-point, away from Γ, VASP relaxed eleven defect structures with PBEsol, and then, with r²SCAN, the best at each charge that the defect held. A relaxation stops, often at its first step in the second functional, once it is predicted to gain under 4 meV more in the first or 8 meV in the second, and that gain is counted. One that runs out of steps may have up to 50 meV left. The size correction (after Kumagai and Oba) uses a static permittivity of 16.8, from our DFT code's perturbation theory with r²SCAN. That functional gives this crystal next to no gap, so the permittivity is a rough one, from a coarse k-mesh that avoids the points of high symmetry, and with the response to a field in HSE06.", "VASP then ran HSE06 on two of the defect's structures and on the perfect cell, with the atoms held. Those are the states that were stable in r²SCAN or might become so, and the hybrid hasn't tested any other charge. The valence-band top is the perfect cell's highest level, moved by HSE06's own step from its k-point to the true top, and the gap of 0.2 eV is HSE06's by our DFT code. The step from the perfect cell's highest filled level to the valence-band top is 1.17 eV, by two HSE06 runs in our DFT code on r²SCAN's structures: the perfect supercell at its one k-point, and the crystal's own cell on a k-mesh. Having only one k-point shifts that level, usually downwards through the exact exchange, and counting the step from it cancels that error.", "As the Fermi level rises through the gap, the defect's charge goes from 0 to −1. (0/−1) is shallow: no deeper state of its hole was found, and a hydrogen-like model with a calculated band mass of 0.16 free-electron masses binds it by under 0.01 eV. No positive state was found to be stable in the gap (though the crossing (+1/−1) lies only 0.02 eV inside the valence band).", "Counting from the valence-band top, the study from r²SCAN's energies, in the same gap, has (+1/−1) at 0.03 eV.", "At a charge of −1, it has 1 P at 2.11 Å and 2 Co at 2.22 Å, where P had 2 Co at 2.22 Å and 2 P at 2.24 to 2.34 Å (of which 1 P is now 3.40 Å away), and one P atom has moved 0.9 Å away from the defect's site.", "This method can miss carriers that trap themselves on low-spin Co in its oxides, so it may miss one on Co here, and a shallow level may in truth be deep. At a charge of −1 the extra electrons spread widely from each of the search's usual starting structures that settled in PBEsol, whose conduction band lies too low. So four distorted starting structures were relaxed again at a k-point where that band lies 0.24 eV higher. The lowest structure that kept those electrons localised was relaxed in r²SCAN at the usual k-point, and kept them there too.", "With so narrow a gap in r²SCAN the bands are far from parabolic, so the band mass is rough, and so is a shallow level's depth. Only the nearest neighbours are listed, so longer bonds may be left out.", "At least one of VASP's SCFs in the hybrid diverged. Our script discards such an SCF and tries again, with gentler mixing or else by direct minimisation (ALGO = All), which the inputs here may not show. A retry can fail too, or end in an electronic state that isn't the lowest.", "The remaining notes are on the crystal's structure and ground state.", "The ground state's bands, in r²SCAN, touch or overlap only slightly, and that functional can close a real gap."]}, "run_times": {"this_property": ["Our DFT code, r²SCAN single point (16 atoms, 4×4×4 k-mesh): 7 s on 4 vCPUs (AMD EPYC).", "Our DFT code, HSE06 single point with band energies, 2 runs (16 atoms, 4×4×4 k-mesh): 35 s (bands at 1 k-point) and 47 s (bands at 2 k-points) on 16 vCPUs (AMD EPYC).", "Our DFT code, r²SCAN single point with band energies (16 atoms, 5×5×5 k-mesh, bands at 4 k-points): 6 s on 4 vCPUs (AMD EPYC).", "Our DFT code, r²SCAN DFPT permittivity and Born charges with their ground state (16 atoms, 32 k-points): 5.9 min on 4 vCPUs (AMD EPYC).", "Our DFT code, HSE06 DFPT permittivity and Born charges with their ground state (16 atoms, 32 k-points): 19 min on 16 vCPUs (AMD EPYC).", "Our DFT code, r²SCAN DFPT Γ-point phonons with their ground state (16 atoms, 32 k-points): 17 min on 16 vCPUs (AMD EPYC).", "pydefect, finite-size charge corrections, 13 runs: 2 to 3 s each on 4 vCPUs, summing to 29 s.", "Our DFT code, HSE06 single point of the perfect supercell for the step to the valence-band top (64 atoms, 1 k-point): 62 s on 16 vCPUs (Intel Xeon).", "Our DFT code, HSE06 single point with band edges for the step to the valence-band top (16 atoms, 125 k-points): 80 s on 16 vCPUs (Intel Xeon).", "Its runs, timed or not, include those on the perfect crystal, and the semilocal search for the defect's structures."]}}